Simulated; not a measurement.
{"series": "Competing phases: rutile TiO₂ with n times 1 P for Ti and 1 N for O, in the lowest arrangement found, stress-free", "what_changes": "the share", "about": "These values are gathered from the members' own records, and the series may have further members that aren't given here. A pair of members is compared in the methods that have both. The methods disagree on it if two put it in opposite orders, each by more than any stated margin, and it's otherwise too close to tell if one is within that margin. Signs are counted likewise. A percentage is null where the mean size is within the margin. Agreement between methods doesn't show that they're right.", "quantities": [{"quantity": "the anatase phase's energy over the rutile one's, in meV per formula unit", "methods_and_checks": [{"for": ["n = 0"], "about": "DFT in VASP at 0 K, in small ordered cells, from structures that the learned potential PET-MAD proposed. Each functional has its own relaxations, but for HSE06, which is on the r²SCAN+rVV10 structures. Of the checks against measurements that bear on such cells, r²SCAN+rVV10 passed none and missed 1, as the members' records say. Every method here puts undoped anatase, brookite and α-PbO₂-type TiO₂ below rutile, though all three are measured to lie above it."}, {"for": ["n = 1 in 16 formula units, Ti₁₅PO₃₁N", "n = 1 in 8 formula units, Ti₇PO₁₅N", "n = 2 in 8 formula units, Ti₆P₂O₁₄N₂"], "about": "DFT in VASP at 0 K, in small ordered cells, from structures that the learned potential PET-MAD proposed. Each functional has its own relaxations, but for HSE06, which is on the r²SCAN+rVV10 structures. Of the checks against measurements that bear on such cells, r²SCAN+rVV10 passed none and missed 1, as the members' records say. A doped cell is one arrangement in one shape of cell, either of which can decide the sign of a change. Every method here puts undoped anatase, brookite and α-PbO₂-type TiO₂ below rutile, though all three are measured to lie above it."}], "members": [{"member": "n = 0", "r²SCAN+rVV10": -4.3, "PBEsol": -62.8, "LDA": -34.6, "HSE06": -91.3}, {"member": "n = 1 in 16 formula units, Ti₁₅PO₃₁N", "note": "The rutile cell is partly rebuilt, since its framework has 1 bond that the ideal phase lacks. ", "r²SCAN+rVV10": -11.4, "PBEsol": -64.1, "LDA": -46.5, "HSE06": -89.8}, {"member": "n = 1 in 8 formula units, Ti₇PO₁₅N", "r²SCAN+rVV10": -36.3, "PBEsol": -84.4, "LDA": -53.4, "HSE06": -119.8}, {"member": "n = 2 in 8 formula units, Ti₆P₂O₁₄N₂", "note": "The rutile cell is partly rebuilt, since its framework has 2 bonds that the ideal phase lacks. From some starts the learned potential relaxed the anatase cell into another structure, which it put about 28 meV per formula unit lower, so that cell is probably only metastable.", "r²SCAN+rVV10": -65.6, "PBEsol": -91.2, "LDA": -74.7, "HSE06": -127.6}], "agreement": {"margin": 1.5, "all methods": {"on_each_member's_sign": {"agree": 4, "disagree": 0}, "on_each_pair's_order": {"agree": 5, "disagree": 0, "too_close_to_tell": 1}}, "PBEsol against r²SCAN+rVV10": {"on_each_member's_sign": {"agree": 4, "disagree": 0}, "on_each_pair's_order": {"agree": 5, "disagree": 0, "too_close_to_tell": 1}, "mean_difference": -46.2, "mean_absolute_difference_as_percent_of_the_mean_size": 157.2, "mean_absolute_difference_in_changes_between_members_as_percent_of_their_mean_size": 49.5}, "LDA against r²SCAN+rVV10": {"on_each_member's_sign": {"agree": 4, "disagree": 0}, "on_each_pair's_order": {"agree": 6, "disagree": 0}, "mean_difference": -22.9, "mean_absolute_difference_as_percent_of_the_mean_size": 77.9, "mean_absolute_difference_in_changes_between_members_as_percent_of_their_mean_size": 43.7}, "HSE06 against r²SCAN+rVV10": {"on_each_member's_sign": {"agree": 4, "disagree": 0}, "on_each_pair's_order": {"agree": 5, "disagree": 0, "too_close_to_tell": 1}, "mean_difference": -77.7, "mean_absolute_difference_as_percent_of_the_mean_size": 264.4, "mean_absolute_difference_in_changes_between_members_as_percent_of_their_mean_size": 38.4}}}, {"quantity": "the α-PbO₂-type phase's energy over the rutile one's, in meV per formula unit", "methods_and_checks": [{"for": ["n = 0"], "about": "DFT in VASP at 0 K, in small ordered cells, from structures that the learned potential PET-MAD proposed. Each functional has its own relaxations, but for HSE06, which is on the r²SCAN+rVV10 structures. Of the checks against measurements that bear on such cells, r²SCAN+rVV10 passed none and missed 1, as the members' records say. Every method here puts undoped anatase, brookite and α-PbO₂-type TiO₂ below rutile, though all three are measured to lie above it."}, {"for": ["n = 1 in 16 formula units, Ti₁₅PO₃₁N", "n = 1 in 8 formula units, Ti₇PO₁₅N", "n = 2 in 8 formula units, Ti₆P₂O₁₄N₂"], "about": "DFT in VASP at 0 K, in small ordered cells, from structures that the learned potential PET-MAD proposed. Each functional has its own relaxations, but for HSE06, which is on the r²SCAN+rVV10 structures. Of the checks against measurements that bear on such cells, r²SCAN+rVV10 passed none and missed 1, as the members' records say. A doped cell is one arrangement in one shape of cell, either of which can decide the sign of a change. Every method here puts undoped anatase, brookite and α-PbO₂-type TiO₂ below rutile, though all three are measured to lie above it."}], "members": [{"member": "n = 0", "r²SCAN+rVV10": -26.6, "PBEsol": -22.4, "LDA": -28.5, "HSE06": -6.2}, {"member": "n = 1 in 16 formula units, Ti₁₅PO₃₁N", "note": "The rutile cell is partly rebuilt, since its framework has 1 bond that the ideal phase lacks. ", "r²SCAN+rVV10": 2.2, "PBEsol": 9.6, "LDA": -10.3, "HSE06": 32.9}, {"member": "n = 1 in 8 formula units, Ti₇PO₁₅N", "r²SCAN+rVV10": 24.4, "PBEsol": 31.7, "LDA": 12.6, "HSE06": 55.6}, {"member": "n = 2 in 8 formula units, Ti₆P₂O₁₄N₂", "note": "The rutile cell is partly rebuilt, since its framework has 2 bonds that the ideal phase lacks. From some starts the learned potential relaxed the α-PbO₂-type cell into another structure, which it put about 175 meV per formula unit lower, so that cell is probably only metastable.", "r²SCAN+rVV10": 10.7, "PBEsol": 31.0, "LDA": 27.2, "HSE06": 14.9}], "agreement": {"margin": 1.5, "all methods": {"on_each_member's_sign": {"agree": 3, "disagree": 1}, "on_each_pair's_order": {"agree": 4, "disagree": 2}}, "PBEsol against r²SCAN+rVV10": {"on_each_member's_sign": {"agree": 4, "disagree": 0}, "on_each_pair's_order": {"agree": 5, "disagree": 0, "too_close_to_tell": 1}, "mean_difference": 9.8, "mean_absolute_difference_as_percent_of_the_mean_size": 61.3, "mean_absolute_difference_in_changes_between_members_as_percent_of_their_mean_size": 30.0}, "LDA against r²SCAN+rVV10": {"on_each_member's_sign": {"agree": 3, "disagree": 1}, "on_each_pair's_order": {"agree": 5, "disagree": 1}, "mean_difference": -2.42, "mean_absolute_difference_as_percent_of_the_mean_size": 66.8, "mean_absolute_difference_in_changes_between_members_as_percent_of_their_mean_size": 60.0}, "HSE06 against r²SCAN+rVV10": {"on_each_member's_sign": {"agree": 4, "disagree": 0}, "on_each_pair's_order": {"agree": 5, "disagree": 1}, "mean_difference": 21.6, "mean_absolute_difference_as_percent_of_the_mean_size": 135.4, "mean_absolute_difference_in_changes_between_members_as_percent_of_their_mean_size": 56.5}}}]}